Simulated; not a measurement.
{"series": "Ions by the loss of Et from SiEt₃₋ₙClₙ, in the gas", "what_changes": "the number of Et ligands that Cl replaces, n", "about": "These values are gathered from the members' own records, and the series may have further members that aren't given here. A pair of members is compared in the methods that have both. The methods disagree on it if two put it in opposite orders, each by more than any stated margin, and it's otherwise too close to tell if one is within that margin. Signs are counted likewise. A percentage is null where the mean size is within the margin. Agreement between methods doesn't show that they're right.", "quantities": [{"quantity": "the threshold at 0 K of dissociative attachment, with the electron on what is lost, in eV", "methods_and_checks": ["A threshold is the least energy that an electron has to bring for the parts at rest, with no barrier or resonance calculated, and a negative one means that the step gives out energy. Single points in PySCF, in a triple-zeta basis with diffuse functions (quadruple zeta for CCSD(T)), on ωB97X-D3(BJ) structures, with a shared spin–orbit shift and, unless the value is vertical, zero-point energy. A member may never have been made. Each ion has the lowest form that any start reached. Other isomers weren't searched for, and may lie lower. Thresholds of attachment aren't checked against measurements."], "members": [{"member": "e⁻ + SiEt3 → SiEt2 + C2H5⁻", "ωB97M-V": 2.64, "PBE0-D3(BJ)": 3.01, "r²SCAN-D4": 3.02, "B2GP-PLYP-D3(BJ)": 2.86, "CCSD(T)": 2.72}, {"member": "e⁻ + SiEt2Cl → SiEtCl + C2H5⁻", "ωB97M-V": 2.35, "PBE0-D3(BJ)": 2.73, "r²SCAN-D4": 2.75, "B2GP-PLYP-D3(BJ)": 2.58, "CCSD(T)": 2.44}, {"member": "e⁻ + SiEtCl2 → SiCl2 + C2H5⁻", "ωB97M-V": 2.0, "PBE0-D3(BJ)": 2.39, "r²SCAN-D4": 2.39, "B2GP-PLYP-D3(BJ)": 2.25, "CCSD(T)": 2.1}], "agreement": {"margin": 0.05, "all methods": {"on_each_member's_sign": {"agree": 3, "disagree": 0}, "on_each_pair's_order": {"agree": 3, "disagree": 0}}, "PBE0-D3(BJ) against ωB97M-V": {"on_each_member's_sign": {"agree": 3, "disagree": 0}, "on_each_pair's_order": {"agree": 3, "disagree": 0}, "mean_difference": 0.38, "mean_absolute_difference_as_percent_of_the_mean_size": 16.3, "mean_absolute_difference_in_changes_between_members_as_percent_of_their_mean_size": 3.1}, "r²SCAN-D4 against ωB97M-V": {"on_each_member's_sign": {"agree": 3, "disagree": 0}, "on_each_pair's_order": {"agree": 3, "disagree": 0}, "mean_difference": 0.39, "mean_absolute_difference_as_percent_of_the_mean_size": 16.7, "mean_absolute_difference_in_changes_between_members_as_percent_of_their_mean_size": 3.1}, "B2GP-PLYP-D3(BJ) against ωB97M-V": {"on_each_member's_sign": {"agree": 3, "disagree": 0}, "on_each_pair's_order": {"agree": 3, "disagree": 0}, "mean_difference": 0.233, "mean_absolute_difference_as_percent_of_the_mean_size": 10.0, "mean_absolute_difference_in_changes_between_members_as_percent_of_their_mean_size": 4.7}, "CCSD(T) against ωB97M-V": {"on_each_member's_sign": {"agree": 3, "disagree": 0}, "on_each_pair's_order": {"agree": 3, "disagree": 0}, "mean_difference": 0.09, "mean_absolute_difference_as_percent_of_the_mean_size": 3.9, "mean_absolute_difference_in_changes_between_members_as_percent_of_their_mean_size": 3.1}}}, {"quantity": "the threshold at 0 K of dissociative ionisation, in eV", "methods_and_checks": ["A threshold is the least energy that an electron has to bring for the parts at rest, with no barrier or resonance calculated, and a negative one means that the step gives out energy. Single points in PySCF, in a triple-zeta basis with diffuse functions (quadruple zeta for CCSD(T)), on ωB97X-D3(BJ) structures, with a shared spin–orbit shift and, unless the value is vertical, zero-point energy. A member may never have been made. Each ion has the lowest form that any start reached. Other isomers weren't searched for, and may lie lower. The check that follows covers only the members that are marked as within it. On 16 measured thresholds of dissociative ionisation (of halomethanes, three hydrides and three carbonyls), ωB97M-V is off by a mean of 0.25 eV (2.1%), which passes the limit of 3% that was set beforehand, as do its trends."], "members": [{"member": "e⁻ + SiEt3 → SiEt2⁺ + C2H5 + 2 e⁻", "ωB97M-V": 9.93, "PBE0-D3(BJ)": 9.92, "r²SCAN-D4": 9.8, "B2GP-PLYP-D3(BJ)": 9.98, "CCSD(T)": 10.14}, {"member": "e⁻ + SiEt2Cl → SiEtCl⁺ + C2H5 + 2 e⁻", "ωB97M-V": 10.48, "PBE0-D3(BJ)": 10.54, "r²SCAN-D4": 10.39, "B2GP-PLYP-D3(BJ)": 10.51, "CCSD(T)": 10.66}, {"member": "e⁻ + SiEtCl2 → SiCl2⁺ + C2H5 + 2 e⁻", "ωB97M-V": 11.38, "PBE0-D3(BJ)": 11.46, "r²SCAN-D4": 11.28, "B2GP-PLYP-D3(BJ)": 11.41, "CCSD(T)": 11.5}], "agreement": {"margin": 0.05, "all methods": {"on_each_member's_sign": {"agree": 3, "disagree": 0}, "on_each_pair's_order": {"agree": 3, "disagree": 0}}, "PBE0-D3(BJ) against ωB97M-V": {"on_each_member's_sign": {"agree": 3, "disagree": 0}, "on_each_pair's_order": {"agree": 3, "disagree": 0}, "mean_difference": 0.0433, "mean_absolute_difference_as_percent_of_the_mean_size": 0.5, "mean_absolute_difference_in_changes_between_members_as_percent_of_their_mean_size": 6.2}, "r²SCAN-D4 against ωB97M-V": {"on_each_member's_sign": {"agree": 3, "disagree": 0}, "on_each_pair's_order": {"agree": 3, "disagree": 0}, "mean_difference": -0.107, "mean_absolute_difference_as_percent_of_the_mean_size": 1.0, "mean_absolute_difference_in_changes_between_members_as_percent_of_their_mean_size": 2.8}, "B2GP-PLYP-D3(BJ) against ωB97M-V": {"on_each_member's_sign": {"agree": 3, "disagree": 0}, "on_each_pair's_order": {"agree": 3, "disagree": 0}, "mean_difference": 0.0367, "mean_absolute_difference_as_percent_of_the_mean_size": 0.3, "mean_absolute_difference_in_changes_between_members_as_percent_of_their_mean_size": 1.4}, "CCSD(T) against ωB97M-V": {"on_each_member's_sign": {"agree": 3, "disagree": 0}, "on_each_pair's_order": {"agree": 3, "disagree": 0}, "mean_difference": 0.17, "mean_absolute_difference_as_percent_of_the_mean_size": 1.6, "mean_absolute_difference_in_changes_between_members_as_percent_of_their_mean_size": 6.2}}}, {"quantity": "the threshold at 0 K of dissociative attachment, with the electron on what remains, in eV", "methods_and_checks": ["A threshold is the least energy that an electron has to bring for the parts at rest, with no barrier or resonance calculated, and a negative one means that the step gives out energy. Single points in PySCF, in a triple-zeta basis with diffuse functions (quadruple zeta for CCSD(T)), on ωB97X-D3(BJ) structures, with a shared spin–orbit shift and, unless the value is vertical, zero-point energy. A member may never have been made. Each ion has the lowest form that any start reached. Other isomers weren't searched for, and may lie lower. Thresholds of attachment aren't checked against measurements."], "members": [{"member": "e⁻ + SiEt3 → SiEt2⁻ + C2H5", "ωB97M-V": 1.96, "PBE0-D3(BJ)": 1.97, "r²SCAN-D4": 1.81, "B2GP-PLYP-D3(BJ)": 2.01, "CCSD(T)": 1.94}, {"member": "e⁻ + SiEt2Cl → SiEtCl⁻ + C2H5", "ωB97M-V": 1.32, "PBE0-D3(BJ)": 1.35, "r²SCAN-D4": 1.22, "B2GP-PLYP-D3(BJ)": 1.37, "CCSD(T)": 1.33}, {"member": "e⁻ + SiEtCl2 → SiCl2⁻ + C2H5", "ωB97M-V": 0.68, "PBE0-D3(BJ)": 0.7, "r²SCAN-D4": 0.61, "B2GP-PLYP-D3(BJ)": 0.74, "CCSD(T)": 0.71}], "agreement": {"margin": 0.05, "all methods": {"on_each_member's_sign": {"agree": 3, "disagree": 0}, "on_each_pair's_order": {"agree": 3, "disagree": 0}}, "PBE0-D3(BJ) against ωB97M-V": {"on_each_member's_sign": {"agree": 3, "disagree": 0}, "on_each_pair's_order": {"agree": 3, "disagree": 0}, "mean_difference": 0.02, "mean_absolute_difference_as_percent_of_the_mean_size": 1.5, "mean_absolute_difference_in_changes_between_members_as_percent_of_their_mean_size": 1.6}, "r²SCAN-D4 against ωB97M-V": {"on_each_member's_sign": {"agree": 3, "disagree": 0}, "on_each_pair's_order": {"agree": 3, "disagree": 0}, "mean_difference": -0.107, "mean_absolute_difference_as_percent_of_the_mean_size": 8.1, "mean_absolute_difference_in_changes_between_members_as_percent_of_their_mean_size": 6.2}, "B2GP-PLYP-D3(BJ) against ωB97M-V": {"on_each_member's_sign": {"agree": 3, "disagree": 0}, "on_each_pair's_order": {"agree": 3, "disagree": 0}, "mean_difference": 0.0533, "mean_absolute_difference_as_percent_of_the_mean_size": 4.0, "mean_absolute_difference_in_changes_between_members_as_percent_of_their_mean_size": 0.8}, "CCSD(T) against ωB97M-V": {"on_each_member's_sign": {"agree": 3, "disagree": 0}, "on_each_pair's_order": {"agree": 3, "disagree": 0}, "mean_difference": 0.00667, "mean_absolute_difference_as_percent_of_the_mean_size": 1.5, "mean_absolute_difference_in_changes_between_members_as_percent_of_their_mean_size": 3.9}}}]}